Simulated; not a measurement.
{"formula": "Tl2PaPu2S6", "space_group": "C2/m", "property": "magnetic ground state among collinear orders", "method": {"name": "r²SCAN+rVV10", "program": "dft", "known_error": "On compounds of Ce, Yb and the actinides in our tests, it told rightly whether a magnet has a net moment or is an antiferromagnet in 29 of 41, and gave moments to 30 of 43 that have no magnetic order."}, "notes": ["The moments are spins alone, and a site's is that within a sphere whose radius is about 0.4 of its atom's shortest bond.", "A label such as S1 counts that element's sites, in the structure's order.", "The values with spin–orbit coupling rest on a further run, with no atom moved and the spins started along c. All the others leave it out. A small change in an actinide's spin doesn't show that the coupling matters little.", "Few compounds of Pa have been made, so a missing competing phase is likelier than usual.", "A partly filled 5f shell has several states in r²SCAN, and a calculation can end in one that is up to 0.1 eV per atom above the lowest, with another gap and another ranking of the magnetic orders.", "The moments on protactinium and plutonium are the spins alone, without the orbital moment, which opposes the spin and is usually as large or larger. The real moments on protactinium and plutonium, and their order, may be quite different, or they may vanish. With five 5f electrons plutonium's real moment is about 1 μB at most, and with six it is zero, so a larger spin here doesn't mean a larger real moment.", "r²SCAN puts the filled 5f levels of protactinium and plutonium too high and the empty ones too low, so the real gap may be much wider than r²SCAN's."], "caution": "Some of these results are doubtful; see the notes after them.", "values": {"magnetic_order": "antiferromagnetic", "kind_of_order_is_decided_in_this_method": true, "net_moment_μB_per_formula_unit": 0.0, "site_moments_μB": {"Pa": [0.82, -0.82], "Pu": [4.74, -4.74], "S1": [0.05, -0.05, 0.02, -0.02], "S2": [0.06, -0.06, 0.0]}, "with_spin_orbit": {"sizes_of_spin_moments_μB": {"Pa": 0.72, "Pu": 4.55}}, "without_it_on_the_same_k_points": {"sizes_of_spin_moments_μB": {"Pa": 0.82, "Pu": 4.74}}, "list_of_orders": [{"order": "spins opposed in none of the Pu–Pu pairs at 4.04 Å, none of the Pa–Pu pairs at 4.07 Å, none of the Pu–Pu pairs at 4.08 Å and all of the Pa–Pu pairs at 7.72 Å (0.6 μB on Pa)", "energy_meV_per_magnetic_atom": -0.1}, {"order": "parallel spins (0.6 μB on Pa)", "energy_meV_per_magnetic_atom": 0}, {"order": "spins opposed in none of the Pu–Pu pairs at 4.04 Å, 1/3 of the Pa–Pu pairs at 4.07 Å, all of the Pu–Pu pairs at 4.08 Å and all of the Pa–Pu pairs at 7.72 Å", "energy_meV_per_magnetic_atom": 1.5}, {"order": "spins opposed in all of the Pu–Pu pairs at 4.04 Å, 1/3 of the Pa–Pu pairs at 4.07 Å, half of the Pu–Pu pairs at 4.08 Å and half of the Pa–Pu pairs at 7.72 Å", "energy_meV_per_magnetic_atom": 2.4}, {"order": "the ground state's order (spins opposed in none of the Pu–Pu pairs at 4.04 Å, half of the Pa–Pu pairs at 4.07 Å, half of the Pu–Pu pairs at 4.08 Å and half of the Pa–Pu pairs at 7.72 Å)", "energy_meV_per_magnetic_atom": 2.7}]}, "structure": {"cell": {"a": 7.098, "b": 12.252, "c": 7.741, "beta": 107.93}, "sites": [["Tl", "4g", 0, 0.1687, 0], ["Pa", "2c", 0, 0, 0.5], ["Pu", "4h", 0, 0.3341, 0.5], ["S", "4i", 0.2555, 0, 0.2996], ["S", "8j", 0.2284, 0.1637, 0.6978]], "relaxed_in": "r²SCAN+rVV10", "starting_structure": "a calculated one from the Alexandria database"}, "ground_state": {"method": "r²SCAN+rVV10", "program": "dft", "energy_above_hull_meV_per_atom": 63}, "notes_on_the_results": {"notes": ["By their coarse meshes of k-points, the list's energies can be several meV off.", "Spins are parallel out to 4.07 Å, and opposed in half of the Pa–Pu pairs at 4.09 Å and in half of the Pu–Pu pairs at 4.10 Å. The spins form (110) layers 2.0 Å apart, three up and three down.", "This is the lowest state found from 15 collinear starts. The list's distances and energies, per Pa or Pu atom, are from rougher runs with fewer k-points, on the structure relaxed from parallel spins. With the two compared states relaxed and with the full k-points, this state lies 10.4 meV per Pa or Pu atom below parallel spins. The order that is lowest in the list has no final run to set against this one, so the pattern of the opposed spins is in doubt. The list leaves out further states, from +1.7 up."]}}